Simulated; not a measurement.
{"material": "amorphous La₉₅Zr₅ oxide", "nominal_atomic_percent": {"La": 37.62, "O": 60.4, "Zr": 1.98}, "how_its_cells_were_made": "The learned potential PET-MAD-S 1.6 cooled 6 melts of about 101 atoms (starting temperature 3600 to 3900 K) at 80 to 760 K/ps, with its pressure corrected to DFT's, to 45% of their starting temperature, and then to 300 K in a few ps. VASP, in r²SCAN+rVV10 without spin, then relaxed each glass's atoms and volume at 0 K. Springs kept the hot anions from pairing. So fast a quench leaves more disorder than a real glass has, and the composition may really crystallise or unmix.", "cell": "Number 2 of 6. One cell's values scatter about the glass's.", "atoms_in_the_cell": {"La": 38, "O": 61, "Zr": 2}, "structure": {"method": "A learned potential's quench, last relaxed in r²SCAN+rVV10 by our DFT code.", "cubic_cell_side_angstrom": 12.117, "positions_angstrom": {"La": [[10.35, 0.55, 12.01], [7.13, 0.69, 6.79], [5.21, 1.59, 3.9], [6.85, 4.99, 6.12], [2.55, 7.38, 1.93], [3.28, 11.02, 5.24], [0.73, 9.61, 11.99], [6.46, 0.35, 1.13], [12.02, 8.12, 4.2], [0.85, 6.55, 9.94], [7.75, 6.72, 10.62], [8.98, 0.32, 3.69], [11.74, 2.96, 2.74], [4.16, 5.94, 8.68], [7.82, 3.74, 1.22], [6.79, 3.0, 9.99], [4.3, 2.71, 7.08], [4.9, 9.24, 11.07], [6.43, 8.77, 7.59], [3.51, 7.39, 5.52], [3.59, 12.03, 9.22], [8.96, 6.37, 3.59], [8.92, 9.03, 1.12], [2.69, 4.17, 3.84], [10.15, 4.07, 9.02], [10.81, 5.97, 0.45], [9.98, 9.47, 9.78], [0.93, 9.41, 7.62], [7.14, 11.59, 9.98], [5.85, 6.49, 1.95], [6.18, 9.69, 3.8], [3.08, 0.19, 0.72], [3.62, 3.79, 0.28], [0.59, 5.15, 6.39], [9.57, 10.2, 6.13], [1.22, 2.85, 9.91], [1.12, 1.5, 6.18], [10.39, 0.8, 8.32]], "O": [[2.88, 1.68, 11.14], [11.34, 1.74, 10.34], [4.94, 0.4, 6.03], [5.44, 6.72, 6.77], [5.67, 7.47, 9.6], [10.52, 7.51, 2.31], [11.35, 6.0, 8.13], [5.62, 1.19, 8.84], [4.8, 11.51, 2.97], [7.55, 11.12, 5.03], [3.1, 4.8, 6.29], [10.8, 6.09, 5.22], [11.17, 8.46, 6.44], [0.8, 11.87, 0.94], [8.74, 7.84, 8.52], [7.97, 11.01, 2.07], [7.41, 1.82, 2.77], [1.65, 6.38, 4.1], [12.0, 3.01, 7.68], [5.72, 4.25, 8.28], [9.45, 11.74, 10.15], [8.06, 6.21, 0.86], [7.89, 1.57, 11.86], [7.02, 5.05, 3.52], [9.65, 0.55, 6.01], [7.44, 9.41, 11.22], [1.05, 9.48, 2.41], [8.55, 4.51, 10.64], [4.46, 7.84, 3.41], [8.37, 7.68, 5.69], [5.18, 11.66, 11.53], [4.43, 1.99, 1.65], [8.81, 5.12, 7.29], [1.24, 0.05, 4.16], [11.74, 4.72, 10.68], [7.47, 8.1, 2.78], [0.57, 3.38, 4.78], [10.87, 0.8, 2.39], [5.88, 4.25, 12.01], [9.85, 7.58, 11.28], [10.74, 10.4, 3.89], [6.3, 2.77, 5.71], [2.16, 11.4, 7.26], [8.42, 2.01, 8.57], [2.19, 7.17, 7.95], [1.53, 3.49, 1.82], [4.33, 7.71, 0.53], [1.83, 9.06, 5.43], [0.92, 7.18, 0.17], [10.64, 10.34, 0.06], [4.88, 9.37, 5.82], [3.14, 2.16, 5.02], [7.98, 10.75, 7.92], [3.77, 5.28, 2.1], [2.73, 10.51, 11.07], [11.08, 10.77, 7.91], [5.24, 10.32, 8.96], [0.17, 8.84, 9.83], [10.0, 4.3, 2.01], [2.44, 1.86, 8.14], [2.66, 4.81, 10.2]], "Zr": [[0.13, 11.3, 2.82], [9.78, 6.89, 6.97]]}}, "density": {"method": "The volume that VASP's r²SCAN+rVV10 gave after the learned potential's quench.", "known_error": "It was 4% from the measured density (root mean square) in 45 oxide glasses and dense films.", "g_per_cm3": 6.01}, "thermal_conductivity": {"method": "Calculated by the harmonic theory of Allen and Feldman, in r²SCAN+rVV10 without spin, by our plane-wave PAW DFT code. That relaxed the cell's atoms again at its volume, to 0.003 eV/Å, and found its force constants by perturbation theory, at 500 eV and Γ. They were interpolated to 4×4×4 wavevectors, with the long-ranged forces of the Born charges. A mode's diffusivity sums its couplings to the others by the heat flux, and we gave that sum's delta function a Gaussian's standard deviation of 0.77 meV, which is four spacings of the lower half of the modes. The modes have Bose–Einstein statistics, and the structure is frozen at every temperature. Anharmonicity, the long free paths of sound waves, any electrons' heat and a film's interfaces are left out.", "known_error": "It usually reads low, and it failed its check on films. For about 55 bulk oxide glasses at room temperature, it gave a median 0.8 of the measured value, and 0.65 to 1.1 for eight in ten. About a quarter of those were measured as diffusivities, which we multiplied by our own heat capacities. For 19 oxide and nitride films the median was 0.8 too, but that range was 0.5 to 1.6, and it predicted the changes between one laboratory's films no better than assuming none. In–Zn and In–Ga–Zn oxides read 0.45 to 0.75, and no oxide of Hf or Zr could be checked. Other temperatures are nearly unchecked, and the cold values can be much lower still, as Si₃N₄'s was at 100 K.", "at_300_k_w_per_m_k": 0.72, "along_x_y_and_z_at_300_k_w_per_m_k": [0.737, 0.713, 0.709], "by_temperature_w_per_m_k": {"100 K": 0.441, "150 K": 0.566, "200 K": 0.642, "250 K": 0.689, "300 K": 0.72, "400 K": 0.754, "500 K": 0.772, "600 K": 0.782}}, "dielectric_response": {"method": "Perturbation theory in r²SCAN+rVV10 by our DFT code, on a shifted 2×2×2 mesh, with the ions' part from the harmonic modes at Γ. One soft mode can dominate that part in a cell.", "known_error": "These weren't themselves checked against measurements. In 356 oxide cells both constants were a median 2% above those of a method in VASP, whose static constant erred by about 25% against measured oxides. That one was 1.6 to 1.8 times too high for five of nine films with much La or Zr, and only 0.4 to 0.6 of the four highest measured constants, those of Nb₂O₅, SrTa₂O₆, LaLuO₃ and a bismuth borate.", "electronic_dielectric_constant": 4.21, "static_dielectric_constant": 25.3, "mean_born_charges_e": {"La": 4.03, "O": -2.66, "Zr": 4.69}}, "notes_on_the_results": {"remarks": ["4 of the 6 melts showed Bragg peaks at first, and ended amorphous only when cooled again, faster."]}, "run_times": ["r²SCAN+rVV10 relaxation, perturbation theory with a field and Allen–Feldman sums in our DFT code (101 atoms): 997 s on 16 vCPUs (AMD EPYC)."]}